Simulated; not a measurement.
{"formula": "SmSbO4", "space_group": "P2_1/c", "property": "infrared spectrum", "method": {"name": "r²SCAN, from the harmonic vibrations at Γ and the Born charges", "program": "our DFT code", "known_error": "In our tests of r²SCAN on 200 measured infrared and Raman lines of 41 crystals, half of the frequencies were within 1.6% and nine in ten within 7%, soft ones worst, but no intensity was compared with a measurement; none of those tests used our PAW files with 4f in the core."}, "notes": ["By symmetry, the optical modes are 18Ag + 18Bg, seen in Raman spectra alone; and 17Au + 16Bu, seen in infrared spectra alone.", "Only a few kinds of bond are examined in naming a mode's motion, so it may also stretch others.", "The lines are at their harmonic, transverse frequencies. Stability away from Γ wasn't calculated. Intensities are areas, averaged over directions and for a mole of the formula as it's written. A relative one has the largest as 100, and is null where symmetry forbids the line. Brackets give the direction of the field that is absorbed. Only the main shares of the kinetic energy are given.", "The values leave out spin–orbit coupling.", "The remaining notes are on the crystal's structure and ground state.", "Sm is calculated as trivalent, with its 4f electrons held in the core, so their moment and levels are left out. Its PAW file is pslibrary's, regenerated with an added f projector that was set by agreement with VASP.", "Sm's empty 4f level may really lie below the conduction band, and narrow the gap.", "The gap in r²SCAN is usually too narrow, unless a real 4f level lies inside it.", "The ground state's values with spin–orbit coupling are our DFT code's without it, plus the changes that VASP finds in r²SCAN, since our DFT code can't add it with our PAW files that hold 4f electrons in the core."], "caution": "The crystal's structure or ground state is in some doubt; see the notes after the results.", "structure": {"cell": {"a": 7.641, "b": 5.447, "c": 7.596, "beta": 99.67}, "sites": [["Sm", "4e", 0.1478, 0.2251, 0.396], ["Sb", "4e", 0.3368, 0.731, 0.1966], ["O", "4e", 0.1183, 0.5224, 0.1735], ["O", "4e", 0.1742, 0.4996, 0.626], ["O", "4e", 0.3317, 0.6332, 0.9427], ["O", "4e", 0.4373, 0.0909, 0.8013]], "relaxed_in": "r²SCAN", "starting_structure": "a calculated one from the Materials Project"}, "values": {"infrared_active_lines": 33, "strongest_line_cm-1": 353, "its_intensity_km_per_mol": 718, "total_intensity_km_per_mol": 4871, "highest_polar_longitudinal_frequency_cm-1": 784, "lines": [{"frequency_cm-1": 66, "symmetry": "Bg", "relative_intensity": null, "raman_active": true, "kinetic_energy": "Sm 79%"}, {"frequency_cm-1": 84, "symmetry": "Au (∥ b)", "relative_intensity": 2, "raman_active": false, "kinetic_energy": "Sm 86%"}, {"frequency_cm-1": 96, "symmetry": "Ag", "relative_intensity": null, "raman_active": true, "kinetic_energy": "Sm 67%, Sb 24%"}, {"frequency_cm-1": 103, "symmetry": "Ag", "relative_intensity": null, "raman_active": true, "kinetic_energy": "Sm 78%"}, {"frequency_cm-1": 109, "symmetry": "Bg", "relative_intensity": null, "raman_active": true, "kinetic_energy": "Sb 36%, Sm 34%, O 29%"}, {"frequency_cm-1": 112, "symmetry": "Bu (⊥ b)", "relative_intensity": 16, "raman_active": false, "kinetic_energy": "Sm 46%, O 35%, Sb 20%"}, {"frequency_cm-1": 137, "symmetry": "Ag", "relative_intensity": null, "raman_active": true, "kinetic_energy": "Sm 89%"}, {"frequency_cm-1": 143, "symmetry": "Bu (⊥ b)", "relative_intensity": 0, "raman_active": false, "kinetic_energy": "Sm 83%"}, {"frequency_cm-1": 143, "symmetry": "Bg", "relative_intensity": null, "raman_active": true, "kinetic_energy": "Sm 62%, Sb 29%"}, {"frequency_cm-1": 149, "symmetry": "Ag", "relative_intensity": null, "raman_active": true, "kinetic_energy": "Sb 55%, Sm 35%"}, {"frequency_cm-1": 150, "symmetry": "Bu (⊥ b)", "relative_intensity": 13, "raman_active": false, "kinetic_energy": "Sm 60%, Sb 24%, O 16%"}, {"frequency_cm-1": 152, "symmetry": "Au (∥ b)", "relative_intensity": 20, "raman_active": false, "kinetic_energy": "O 51%, Sm 37%"}, {"frequency_cm-1": 160, "symmetry": "Ag", "relative_intensity": null, "raman_active": true, "kinetic_energy": "Sb 69%, O 19%"}, {"frequency_cm-1": 174, "symmetry": "Bg", "relative_intensity": null, "raman_active": true, "kinetic_energy": "Sm 49%, O 33%, Sb 18%"}, {"frequency_cm-1": 174, "symmetry": "Au (∥ b)", "relative_intensity": 0, "raman_active": false, "kinetic_energy": "O 49%, Sb 33%, Sm 17%"}, {"frequency_cm-1": 185, "symmetry": "Au (∥ b)", "relative_intensity": 0, "raman_active": false, "kinetic_energy": "Sm 79%, O 16%"}, {"frequency_cm-1": 188, "symmetry": "Ag", "relative_intensity": null, "raman_active": true, "kinetic_energy": "Sb 60%, O 37%"}, {"frequency_cm-1": 192, "symmetry": "Bg", "relative_intensity": null, "raman_active": true, "kinetic_energy": "O 58%, Sm 23%, Sb 19%"}, {"frequency_cm-1": 215, "symmetry": "Au (∥ b)", "relative_intensity": 0, "raman_active": false, "kinetic_energy": "Sb 44%, O 41%, Sm 15%"}, {"frequency_cm-1": 217, "symmetry": "Bu (⊥ b)", "relative_intensity": 2, "raman_active": false, "kinetic_energy": "O 61%, Sb 31%"}, {"frequency_cm-1": 227, "symmetry": "Au (∥ b)", "relative_intensity": 0, "raman_active": false, "kinetic_energy": "O 78%, Sb 20%"}, {"frequency_cm-1": 228, "symmetry": "Bu (⊥ b)", "relative_intensity": 7, "raman_active": false, "kinetic_energy": "O 58%, Sb 42%"}, {"frequency_cm-1": 232, "symmetry": "Ag", "relative_intensity": null, "raman_active": true, "kinetic_energy": "O 93%"}, {"frequency_cm-1": 235, "symmetry": "Bg", "relative_intensity": null, "raman_active": true, "kinetic_energy": "Sb 58%, O 32%"}, {"frequency_cm-1": 275, "symmetry": "Bg", "relative_intensity": null, "raman_active": true, "kinetic_energy": "O 43%, Sb 29%, Sm 28%"}, {"frequency_cm-1": 277, "symmetry": "Bu (⊥ b)", "relative_intensity": 18, "raman_active": false, "kinetic_energy": "O 81%, Sb 18%"}, {"frequency_cm-1": 281, "symmetry": "Au (∥ b)", "relative_intensity": 23, "raman_active": false, "kinetic_energy": "O 53%, Sb 43%"}, {"frequency_cm-1": 282, "symmetry": "Ag", "relative_intensity": null, "raman_active": true, "kinetic_energy": "O 82%, Sb 16%"}, {"frequency_cm-1": 296, "symmetry": "Bg", "relative_intensity": null, "raman_active": true, "kinetic_energy": "O 61%, Sb 31%"}, {"frequency_cm-1": 298, "symmetry": "Bu (⊥ b)", "relative_intensity": 12, "raman_active": false, "kinetic_energy": "O 67%, Sb 30%"}, {"frequency_cm-1": 304, "symmetry": "Bu (⊥ b)", "relative_intensity": 37, "raman_active": false, "kinetic_energy": "O 85%"}, {"frequency_cm-1": 316, "symmetry": "Au (∥ b)", "relative_intensity": 11, "raman_active": false, "kinetic_energy": "Sb 51%, O 41%"}, {"frequency_cm-1": 318, "symmetry": "Ag", "relative_intensity": null, "raman_active": true, "kinetic_energy": "O 96%"}, {"frequency_cm-1": 329, "symmetry": "Au (∥ b)", "relative_intensity": 0, "raman_active": false, "kinetic_energy": "O 83%"}, {"frequency_cm-1": 339, "symmetry": "Bg", "relative_intensity": null, "raman_active": true, "kinetic_energy": "O 94%"}, {"frequency_cm-1": 353, "symmetry": "Bu (⊥ b)", "relative_intensity": 100, "raman_active": false, "kinetic_energy": "O 91%"}, {"frequency_cm-1": 364, "symmetry": "Ag", "relative_intensity": null, "raman_active": true, "kinetic_energy": "O 91%"}, {"frequency_cm-1": 372, "symmetry": "Ag", "relative_intensity": null, "raman_active": true, "kinetic_energy": "O 81%, Sb 15%"}, {"frequency_cm-1": 378, "symmetry": "Bg", "relative_intensity": null, "raman_active": true, "kinetic_energy": "O 88%"}, {"frequency_cm-1": 383, "symmetry": "Au (∥ b)", "relative_intensity": 38, "raman_active": false, "kinetic_energy": "O 81%, Sb 19%"}, {"frequency_cm-1": 385, "symmetry": "Ag", "relative_intensity": null, "raman_active": true, "kinetic_energy": "O 93%"}, {"frequency_cm-1": 415, "symmetry": "Bu (⊥ b)", "relative_intensity": 53, "raman_active": false, "kinetic_energy": "O 88%"}, {"frequency_cm-1": 418, "symmetry": "Au (∥ b)", "relative_intensity": 10, "raman_active": false, "kinetic_energy": "O 99%"}, {"frequency_cm-1": 436, "symmetry": "Bg", "relative_intensity": null, "raman_active": true, "kinetic_energy": "O 99%"}, {"frequency_cm-1": 440, "symmetry": "Bg", "relative_intensity": null, "raman_active": true, "kinetic_energy": "O 75%, Sb 24%"}, {"frequency_cm-1": 443, "symmetry": "Bu (⊥ b)", "relative_intensity": 39, "raman_active": false, "kinetic_energy": "O 97%"}, {"frequency_cm-1": 446, "symmetry": "Au (∥ b)", "relative_intensity": 51, "raman_active": false, "kinetic_energy": "O 91%"}, {"frequency_cm-1": 468, "symmetry": "Bg", "relative_intensity": null, "raman_active": true, "kinetic_energy": "O 87%"}, {"frequency_cm-1": 469, "symmetry": "Ag", "relative_intensity": null, "raman_active": true, "kinetic_energy": "O 98%"}, {"frequency_cm-1": 483, "symmetry": "Au (∥ b)", "relative_intensity": 34, "raman_active": false, "kinetic_energy": "O 95%"}, {"frequency_cm-1": 498, "symmetry": "Ag", "relative_intensity": null, "raman_active": true, "kinetic_energy": "O 94%"}, {"frequency_cm-1": 521, "symmetry": "Bu (⊥ b)", "relative_intensity": 34, "raman_active": false, "kinetic_energy": "O 92%"}, {"frequency_cm-1": 533, "symmetry": "Ag", "relative_intensity": null, "raman_active": true, "kinetic_energy": "O 98%", "motion": "stretches Sb–O"}, {"frequency_cm-1": 548, "symmetry": "Bg", "relative_intensity": null, "raman_active": true, "kinetic_energy": "O 96%", "motion": "stretches Sb–O"}, {"frequency_cm-1": 555, "symmetry": "Bu (⊥ b)", "relative_intensity": 37, "raman_active": false, "kinetic_energy": "O 97%", "motion": "stretches Sb–O"}, {"frequency_cm-1": 561, "symmetry": "Bg", "relative_intensity": null, "raman_active": true, "kinetic_energy": "O 95%", "motion": "stretches Sb–O"}, {"frequency_cm-1": 573, "symmetry": "Au (∥ b)", "relative_intensity": 0, "raman_active": false, "kinetic_energy": "O 97%", "motion": "stretches Sb–O"}, {"frequency_cm-1": 613, "symmetry": "Bg", "relative_intensity": null, "raman_active": true, "kinetic_energy": "O 97%", "motion": "stretches Sb–O"}, {"frequency_cm-1": 622, "symmetry": "Au (∥ b)", "relative_intensity": 11, "raman_active": false, "kinetic_energy": "O 97%", "motion": "stretches Sb–O"}, {"frequency_cm-1": 662, "symmetry": "Ag", "relative_intensity": null, "raman_active": true, "kinetic_energy": "O 96%", "motion": "stretches Sb–O"}, {"frequency_cm-1": 676, "symmetry": "Bu (⊥ b)", "relative_intensity": 52, "raman_active": false, "kinetic_energy": "O 96%", "motion": "stretches Sb–O"}, {"frequency_cm-1": 679, "symmetry": "Au (∥ b)", "relative_intensity": 27, "raman_active": false, "kinetic_energy": "O 96%", "motion": "stretches Sb–O"}, {"frequency_cm-1": 684, "symmetry": "Ag", "relative_intensity": null, "raman_active": true, "kinetic_energy": "O 96%", "motion": "stretches Sb–O"}, {"frequency_cm-1": 686, "symmetry": "Bg", "relative_intensity": null, "raman_active": true, "kinetic_energy": "O 95%", "motion": "stretches Sb–O"}, {"frequency_cm-1": 705, "symmetry": "Bu (⊥ b)", "relative_intensity": 15, "raman_active": false, "kinetic_energy": "O 96%", "motion": "stretches Sb–O"}, {"frequency_cm-1": 725, "symmetry": "Ag", "relative_intensity": null, "raman_active": true, "kinetic_energy": "O 94%", "motion": "stretches Sb–O"}, {"frequency_cm-1": 741, "symmetry": "Bu (⊥ b)", "relative_intensity": 7, "raman_active": false, "kinetic_energy": "O 98%", "motion": "stretches Sb–O"}, {"frequency_cm-1": 764, "symmetry": "Bg", "relative_intensity": null, "raman_active": true, "kinetic_energy": "O 99%", "motion": "stretches Sb–O"}, {"frequency_cm-1": 767, "symmetry": "Au (∥ b)", "relative_intensity": 7, "raman_active": false, "kinetic_energy": "O 98%", "motion": "stretches Sb–O"}]}, "ground_state": {"method": "r²SCAN", "program": "our DFT code", "energy_above_hull_meV_per_atom": 0, "magnetic_order_without_4f_moments": "none"}, "notes_on_the_results": {"notes": ["The Born charges, as means over directions and each element's atoms, are 4.00 for Sm, 4.97 for Sb and −2.24 for O. A line's dipole needn't follow from the mean Born charges, since their principal values run from −3.14 to −1.29 for O.", "The remaining notes are on the crystal's structure and ground state.", "Learned potentials relaxed some other structures of this formula and put them higher, and DFT didn't calculate them, so one may still be lower."]}, "run_times": {"this_property": ["Our DFT code, r²SCAN DFPT Γ-point phonons, permittivity and Born charges with their ground state (24 atoms, 32 k-points, 256-point k-mesh for the field's response in a reduced basis): 13 min on 16 vCPUs (AMD EPYC)."]}}